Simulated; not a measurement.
{"formula": "NaY(BH4)4", "space_group": "C222_1", "property": "surface energy and band edges", "of": {"face": "(1 0 0)", "termination": "Na, with half a plane of H at 0.68 Å, 2 H (out of B2H2) at 1.47 Å, 2 B (out of B2H2) at 1.69 Å, 2 H at 2.23 Å, half a plane of H at 2.52 Å, 2 H at 2.66 Å, 2 H at 2.86 Å and 2 H at 3.46 Å beneath it as cut"}, "method": {"name": "r²SCAN on a slab", "program": "dft"}, "notes": ["The cut isn't flat, but goes round some atoms.", "The slab is bare and stoichiometric. A learned potential (PET-OMat) chose its cut and starting positions, from which r²SCAN relaxed it, with its middle held.", "The remaining notes are on the crystal's structure and ground state.", "The gap in r²SCAN is typically 20 to 30% too narrow, by our tests."], "caution": "Some of these results are doubtful; see the notes after them.", "structure": {"cell": {"a": 8.561, "b": 12.145, "c": 9.133}, "sites": [["Na", "4a", 0.0645, 0, 0], ["Y", "4b", 0, 0.6547, 0.25], ["B", "8c", 0.0019, 0.2276, 0.9698], ["B", "8c", 0.2382, 0.4614, 0.7508], ["H", "8c", -0.0003, 0.1729, 0.4211], ["H", "8c", 0.0314, 0.3241, 0.9998], ["H", "8c", 0.102, 0.1976, 0.8807], ["H", "8c", 0.125, 0.2255, 0.5942], ["H", "8c", 0.1411, 0.4948, 0.8395], ["H", "8c", 0.1438, 0.0149, 0.7433], ["H", "8c", 0.1755, 0.466, 0.6291], ["H", "8c", 0.236, 0.1362, 0.2764]], "relaxed_in": "r²SCAN", "starting_structure": "a calculated one from the Materials Project", "slab": {"atoms": 220, "thickness_A": 21.4, "surface_cell": {"a": 9.13, "b": 12.15, "gamma": 90.0}}}, "values": {"surface_energy_J_per_m2": null, "ionisation_energy_eV": null, "electron_affinity_eV": null}, "ground_state": {"method": "r²SCAN", "program": "dft", "energy_above_hull_meV_per_atom": 14, "magnetic_order": "none"}, "notes_on_the_results": {"notes": ["More than 3.5 Å below the face, neighbouring atoms move 0.9 Å against each other as the slab relaxes, so it may no longer be a piece of this crystal. So its figures are unreliable, and none is given as a value.", "The cut breaks 3.6 Na–H (2.29 Å) bonds per nm², besides 10.8 Na–H (2.65 to 2.85 Å) contacts, for the two new faces together."], "on_the_method": {"known_error": "None applies, since it gives no value."}}, "run_times": {"this_property": ["The learned potential PET-OMat, first guess at the structure, which DFT may not use (44 atoms): 22 s on 4 vCPUs (AMD EPYC).", "The learned potential PET-OMat, screening and relaxations of candidate slabs, 7 runs: from 9 s (at most 128 atoms) to 23 min (at most 200 atoms, 8 faces) on 16 vCPUs (AMD EPYC), summing to 59 min.", "r²SCAN relaxation in a fixed cell, 8 runs (cell with vacuum): from 36 s (132 atoms, 4 k-points, 5 steps) to 97 s (220 atoms, 4 k-points, 8 steps) on 16 vCPUs (AMD EPYC), summing to 8.0 min.", "r²SCAN single point, 12 runs: from 10 s (44 atoms, 42 k-points) to 71 s (132 atoms, 6 k-points, cell with vacuum) on 16 vCPUs (AMD EPYC), summing to 6.9 min.", "r²SCAN single point, 3 runs (44 atoms): from 15 s to 26 s (both of those: 36 k-points) on 4 vCPUs (AMD EPYC), summing to 64 s.", "r²SCAN single point with band energies, 4 runs (cell with vacuum): from 43 s (132 atoms, 9 k-points, bands at 14 k-points) to 2.5 min (220 atoms, 6 k-points, bands at 14 k-points) on 16 vCPUs (AMD EPYC), summing to 5.6 min.", "r²SCAN single point with band energies, 2 runs (44 atoms, bands at 1 k-point): 16 s (16 k-points) and 17 s (3×3×3 k-mesh) on 4 vCPUs (AMD EPYC).", "HSE06 single point with band energies (44 atoms, 16 k-points, bands at 2 k-points): 20 s on 16 vCPUs (AMD EPYC).", "HSE06 single point, 2 runs (cell with vacuum): 43 s (88 atoms, 4 k-points) and 57 s (132 atoms, 2 k-points) on 16 vCPUs (AMD EPYC).", "Together these used 22 vCPU-hours.", "These runs were for 5 cuts of its faces together."]}}